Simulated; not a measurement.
{"title": "HCl breaking the Si–Si chain bond of (*Si)(*SiF)₂SiF, on Si(110), with one F on each top Si atom", "sort": "cleavage of a chain bond", "process": "chemical etching, by neutral molecules or atoms in a vacuum, with no ions, light or solvent", "equation": "(*Si)(*SiF)₂SiF + HCl(g) → (*Si)(*SiF)SiClF + *SiHF", "notation": "A star marks an atom that is bound to the rest of the solid, a dot a dangling bond, and (g) one molecule or atom in the gas.", "surface": "Si(110), with one F on each top Si atom. It was made from the H-ended face, with F in place of each H.", "molecules": ["HCl, hydrogen chloride"], "series": [{"series": "A molecule breaks one of a surface atom's bonds (the proton's relay: none; the surface: Si(110), with one F on each top Si atom; the site: 1; the bond: to *SiF (a chain bond); the atom's end groups: F; the atom's bonds to the solid: 3)", "what_changes": "the etchant", "here": "HCl"}, {"series": "A molecule breaks one of a surface atom's bonds (the etchant: HCl; the proton's relay: none; the atom's end groups: F; the atom's bonds to the solid: 3; the kind of bond: one to the solid)", "what_changes": "the surface and its site, and where an atom has unlike bonds the one that breaks", "here": "Si(110), with one F on each top Si atom; site 1; (*Si)(*SiF)₂SiF; bond to *SiF (a chain bond)"}, {"series": "A molecule breaks one of a surface atom's bonds (the etchant: HCl; the proton's relay: none; the surface: Si(110), with one F on each top Si atom; the site: 1; the atom's end groups at first: F; the kind of bond: one to the solid; the earlier steps' gas: F₂)", "what_changes": "the number of earlier steps on that atom", "here": "0, (*Si)(*SiF)₂SiF, bond to *SiF (a chain bond)"}], "method": {"slab": "The slab was cut from the bulk crystal, with 5 atomic layers and an H-capped back. The lowest layer and its H are held. For this record DFT relaxed all but the 24 held atoms of the slab's 84 (Si₆₀H₁₂F₁₂), in a periodic cell of 11.53 by 10.87 Å at 90° (1.25 nm²) that is 25 Å high. The cell's sides and the held atoms' places were set beforehand, with our DFT code, another plane-wave PAW code.", "dft": "Plane-wave PAW DFT in VASP 6.6.1, with a cutoff of 500 eV, a 2×2 mesh of k-points shifted from Γ by 0.5 and 0.5 of a step, Gaussian smearing of 0.01 eV and a dipole correction. Each gas is one molecule in a box, at the same cutoff. The PAW datasets are VASP's Cl_h, F_GW_new, H_GW and Si, whose projectors are applied in real space on slabs. Structures were converged on r²SCAN+rVV10's own forces, to 0.03 eV/Å unless a doubt says otherwise, by our optimiser, in which a learned potential only chooses the next point. Each energy is then a single point from a fresh start, with its total moment held at a whole number. Where a closed shell on a slab had orbitals that polarise easily, or a narrow gap, a start with opposed moments was tried too, and a triplet if that won, if the gap was narrow or, in r²SCAN+rVV10, if one atom had filled and empty levels close together. A molecule with a small gap was tried at other total moments. Other methods began from r²SCAN+rVV10's moments, and on a slab kept an open shell's total. The lowest state is given, and that search can miss a lower one. The values in HSE06-D3(BJ), rev-vdW-DF2 and RPBE are such single points on r²SCAN+rVV10's structures, and not those methods' own minima or saddles. RPBE has no dispersion term, so can put a state that dispersion binds, as it does a large adsorbed molecule, far too high. Short launches in RPBE start each run, seed its spins, and print the charges of r²SCAN+rVV10's orbitals, which they then hold still. Their energies and forces, of which VASP can warn, aren't used. HSE06's exact exchange is on VASP's coarser grid (PRECFOCK = Fast), which by an estimate puts about 1% of such cases off by 0.02 to 0.05 eV, or over 10% of a small value.", "search": "Paths were searched with the potential PET-MAD (PET-MAD-S 1.6, learned from r²SCAN without spin), with D3(BJ) added. From 2 choices of reacting atoms it relaxed 96 poses with the bonds half made, tried to climb from 2 of them to saddles, and drove the bonds from 10 other starts, and found 11 paths, repeats included. 5 of the lowest paths were then tried in DFT. The record gives one that runs downhill from the gas if there is one, and otherwise the lowest, preferring those without side reactions. Each saddle has a negative curvature in DFT, and was followed down on both sides. A lower path, or another reaction altogether, may exist. Any barrier between the gas and the path's start wasn't searched for in DFT. Beside those counts, a second search from 22 new starts, with another learned potential, offered DFT two further paths. The path that is given came from it. The lowest product was also sought by a second search, from new starts.", "clusters": "A value “on a cluster” is the slab's in HSE06-D3(BJ), plus the named method's less HSE06-D3(BJ)'s on H13ClF2Si6, which is cut from each structure around the reacting atoms, with H on its 12 cut bonds. A gas is its own cluster. Those runs are PySCF's, all-electron and scalar-relativistic (X2C), with density fitting and no counterpoise correction. The functionals are in x2c-TZVPPall with added diffuse functions, and the VV10 and rVV10 terms are evaluated on densities that were converged without them. CCSD(T) is on restricted Hartree–Fock orbitals in x2c-TZVPPall, with a frozen core, and without the empty natural orbitals that MP2 and HSE06 hardly fill. MP2 adds those orbitals and the step to x2c-QZVPPall with diffuse functions, without extrapolating. Whatever the cluster leaves out, such as most of a molecule's binding by dispersion, stays the hybrid's. As a test of the cut, the change from r²SCAN+rVV10 to HSE06-D3(BJ) in the barrier differs by 0.06 eV between cluster and slab, or 3% of that value. In six steps of deposition, ωB97M-V's values on a cluster lay a mean 0.07 eV (6%) from its values on the whole slab in our DFT code, mostly binding more, and 0.19 eV (25%) for one adsorption.", "zero_point_terms": "They are harmonic, from the vibrations of 10 atoms at and around the reacting bonds, with all the others held. DFT's are from central differences of 0.03 Å, which soften the turning of an X–H, so that a free H₂'s or HF's reads up to about 200i cm⁻¹. "}, "known_errors": ["Where 17 saddles from the same search were set against experiments, mostly for small molecules on silicon and metals, r²SCAN+rVV10's energy from the gas was off by 0.38 eV on average (70% of their mean size), and too low in 16. Against seven measured activation energies of eliminations from silanes, halodisilanes and germanes in the gas, r²SCAN+rVV10 with zero-point terms was off by 0.18 eV on average (8%), and missed our mark on the changes between like reactions (0.28 eV off, or about 100% of their mean size). On those molecules ωB97M-V (7%) and CCSD(T) (5%) met our marks. The highest step of one atom's removal didn't predict the measured activation energies of eight whole etches of Si and SiO₂, and missed our mark. Three of those, all by halogens or their atoms, had a stage for which no path to a stable product was found, and the other five were off by 0.8 eV on average (about 80%). These checks, and any counts of repeated searches, are from calculations in our DFT code, another code. The quickest 26 of 28 steps that were searched afresh in both codes had the same sort of outcome, though in one a search found only a part of the path. Their r²SCAN+rVV10 barriers and other energies differed by a mean 0.018 eV (under 2%), and by at most 0.05 eV but for two reaction energies (0.13 and 0.28 eV), whose searches probably found different products. The other 2 weren't compared.", "In a random 44 steps with a whole barrier, a harder search from another seed moved that by a mean 0.04 eV (3%), and lowered no highest saddle by over 0.05 eV, but in two it found only a barrier 0.3 or 0.5 eV (5 or 48%) higher. Of eight with a partial or stray path, it lowered one by 1.05 eV (75% of those barriers' mean). Of 11 with no barrier, it gave a saddle in one. ", "Energies are electronic ones, extrapolated to no smearing, with no zero-point, thermal or entropy terms and no spin–orbit coupling. They hold for this slab and coverage, and the slab's size wasn't varied for this case."], "reacting_bonds": {"mechanism_searched": "The reacting Si atom gains Cl, and the Si atom from which it parts gains H.", "site_and_mechanism": "directly", "bonds_to_form": ["Si49–Cl85", "Si56–H86"], "bonds_to_break": ["Cl85–H86", "Si49–Si56"]}, "outcome": "One saddle was found on the path.", "values": [{"quantity": "barrier", "definition": "The energy of the saddle less that of the path's start.", "eV": {"r²SCAN+rVV10": 1.83, "CCSD(T) on a cluster": 2.26, "HSE06-D3(BJ)": 2.02, "rev-vdW-DF2": 1.76, "RPBE": 1.98, "ωB97M-V on a cluster": 2.19}, "agreement": "The slab's 3 methods with dispersion span 0.26 eV, or 14% of r²SCAN+rVV10's value.", "zero_point_term_to_add_eV": {"r²SCAN+rVV10": -0.06}}, {"quantity": "saddle's energy from the gas", "definition": "The energy of the saddle less that of the reactants apart. It's negative where the saddle lies below the gas's level.", "eV": {"r²SCAN+rVV10": 1.59, "CCSD(T) on a cluster": 2.09, "HSE06-D3(BJ)": 1.84, "rev-vdW-DF2": 1.56, "RPBE": 2.12, "ωB97M-V on a cluster": 1.99}, "agreement": "The slab's 3 methods with dispersion agree on the sign, and span 0.28 eV, or 18% of r²SCAN+rVV10's value. RPBE, without dispersion, has the same sign as r²SCAN+rVV10.", "zero_point_term_to_add_eV": {"r²SCAN+rVV10": -0.02}}, {"quantity": "reverse barrier", "definition": "The energy of the saddle less that of the path's end.", "eV": {"r²SCAN+rVV10": 1.51, "CCSD(T) on a cluster": 1.87, "HSE06-D3(BJ)": 1.64, "rev-vdW-DF2": 1.35, "RPBE": 1.15, "ωB97M-V on a cluster": 1.88}, "agreement": "The slab's 3 methods with dispersion span 0.29 eV, or 19% of r²SCAN+rVV10's value.", "zero_point_term_to_add_eV": {"r²SCAN+rVV10": -0.09}}, {"quantity": "largest rise", "definition": "Each method's own largest rise from one state to a later one, between the reactants and the products, among the states that it calculated. In r²SCAN+rVV10 it's from the path's start to the saddle.", "eV": {"r²SCAN+rVV10": 1.83, "CCSD(T) on a cluster": 2.26, "HSE06-D3(BJ)": 2.02, "rev-vdW-DF2": 1.76, "RPBE": 2.12, "ωB97M-V on a cluster": 2.19}, "agreement": "The slab's 3 methods with dispersion span 0.26 eV, or 14% of r²SCAN+rVV10's value.", "zero_point_term_to_add_eV": {"r²SCAN+rVV10": -0.06}}, {"quantity": "adsorption energy", "definition": "The energy of the path's start less that of the reactants apart. It's negative where the gas binds, before it reacts. Only places near the reacting sites were searched.", "eV": {"r²SCAN+rVV10": -0.24, "CCSD(T) on a cluster": -0.17, "HSE06-D3(BJ)": -0.18, "rev-vdW-DF2": -0.2, "RPBE": 0.14, "ωB97M-V on a cluster": -0.2}, "agreement": "The slab's 3 methods with dispersion agree on the sign, and span 0.06 eV, or 25% of r²SCAN+rVV10's value. RPBE, without dispersion, has the opposite sign to r²SCAN+rVV10.", "zero_point_term_to_add_eV": {"r²SCAN+rVV10": 0.04}}, {"quantity": "reaction energy", "definition": "The energy of the path's end less that of the reactants apart. It's negative where the step releases energy. The product is the minimum in which this path ends, and may not be the lowest.", "eV": {"r²SCAN+rVV10": 0.09, "CCSD(T) on a cluster": 0.23, "HSE06-D3(BJ)": 0.19, "rev-vdW-DF2": 0.21, "RPBE": 0.97, "ωB97M-V on a cluster": 0.11}, "agreement": "The slab's 3 methods with dispersion agree on the sign, and span 0.12 eV. RPBE, without dispersion, has the same sign as r²SCAN+rVV10.", "zero_point_term_to_add_eV": {"r²SCAN+rVV10": 0.08}}], "rate_constants": {"about": "log₁₀ of rates in s⁻¹ over one saddle at one site, by harmonic transition-state theory. Each takes its method's energies, and r²SCAN+rVV10's quantum vibrations of the atoms that the zero-point terms cover, with those under 50 cm⁻¹ raised to that. The spread is that of the methods with dispersion. It isn't the whole error, since tunnelling, other paths, anharmonic motion and the other atoms' entropy are left out. None is given where a barrier is too low for the theory, or from a molecule that the method binds by under 3kT. They haven't been checked against measurements, and aren't rates of growth or etching.", "tables": [{"of": "From the gas over the saddle. It's for a free site and an ideal gas at 1 Torr, and holds while adsorbed molecules mostly desorb again. None is given where they would mostly fill the site.", "rates": [{"celsius": 25, "log10_per_second": {"r²SCAN+rVV10": -23.9, "CCSD(T) on a cluster": -32.4, "HSE06-D3(BJ)": -28.0, "rev-vdW-DF2": -23.4, "RPBE": -32.8, "ωB97M-V on a cluster": -30.6}, "spread_in_decades": 9.0}, {"celsius": 250, "log10_per_second": {"r²SCAN+rVV10": -12.4, "CCSD(T) on a cluster": -17.3, "HSE06-D3(BJ)": -14.8, "rev-vdW-DF2": -12.1, "RPBE": -17.5, "ωB97M-V on a cluster": -16.3}, "spread_in_decades": 5.2}, {"celsius": 600, "log10_per_second": {"r²SCAN+rVV10": -6.2, "CCSD(T) on a cluster": -9.1, "HSE06-D3(BJ)": -7.6, "rev-vdW-DF2": -6.0, "RPBE": -9.3, "ωB97M-V on a cluster": -8.5}, "spread_in_decades": 3.1}]}, {"of": "From the path's start over the saddle. The molecule can desorb instead, so this doesn't rank gases by how readily they react.", "rates": [{"celsius": 25, "log10_per_second": {"r²SCAN+rVV10": -18.1, "CCSD(T) on a cluster": -25.5, "HSE06-D3(BJ)": -21.4, "rev-vdW-DF2": -16.9, "RPBE": null, "ωB97M-V on a cluster": -24.2}, "spread_in_decades": 8.6}, {"celsius": 250, "log10_per_second": {"r²SCAN+rVV10": -5.3, "CCSD(T) on a cluster": null, "HSE06-D3(BJ)": -7.2, "rev-vdW-DF2": -4.7, "RPBE": null, "ωB97M-V on a cluster": -8.8}}]}, {"of": "Backwards from the path's end over the saddle.", "rates": [{"celsius": 25, "log10_per_second": {"r²SCAN+rVV10": -11.0, "CCSD(T) on a cluster": -17.1, "HSE06-D3(BJ)": -13.3, "rev-vdW-DF2": -8.4, "RPBE": -5.1, "ωB97M-V on a cluster": -17.4}, "spread_in_decades": 9.0}, {"celsius": 250, "log10_per_second": {"r²SCAN+rVV10": -0.5, "CCSD(T) on a cluster": -4.0, "HSE06-D3(BJ)": -1.8, "rev-vdW-DF2": 1.0, "RPBE": 2.9, "ωB97M-V on a cluster": -4.1}, "spread_in_decades": 5.1}, {"celsius": 600, "log10_per_second": {"r²SCAN+rVV10": 5.2, "CCSD(T) on a cluster": 3.1, "HSE06-D3(BJ)": 4.4, "rev-vdW-DF2": 6.0, "RPBE": 7.2, "ωB97M-V on a cluster": 3.0}, "spread_in_decades": 3.0}]}]}, "notes": ["A separate search over sites and conformers found no product of this equation alone that lies more than 0.05 eV below this path's."], "states": {"about": "All of these are r²SCAN+rVV10's, unless a key names another method. An atom's number is its place in the cell, and a bonded neighbour is any atom within about 1.3 times the sum of the covalent radii, which at a saddle can be a mere contact. Energies count from the surface before the step, with any arriving gas far away. An imaginary wavenumber is from DFT's curvature along a direction that the optimiser's model gave, so its size is roughly a lower limit. Stiff vibrations are the harmonic ones above 1300 cm⁻¹, of the atoms around the reacting bonds alone. A slab's gap and edges are those of the whole thin slab at its k-points, surface states and underside included, so they aren't the material's own. Those points omit Γ, so they can overstate even the slab's gap, and serve only to compare states. Where a molecule has no bound empty level, its LUMO is a state of its box. The dipole is the whole cell's, and is positive where its positive end is on top. Bader's charges are left out where their basins were doubtful, and on a slab with covalent bonds between like atoms, where their signs can mislead. Hirshfeld's are on another scale, and are usually several times smaller. ", "in_order": [{"state": "the surface before the step", "is": "a minimum", "lengths_Å": {"Si49–Si56": 2.35}, "bonded_neighbours_Å": {"Si49": "F73 1.60, Si56 2.35, Si58 2.35, Si46 2.36", "Si56": "F80 1.60, Si53 2.35, Si49 2.35, Si38 2.36"}, "hirshfeld_charges_e": {"Si49": 0.18, "Si56": 0.18}, "gap_eV": {"r²SCAN+rVV10": 2.0, "HSE06-D3(BJ)": 2.43}, "band_edges_from_the_vacuum_eV": {"r²SCAN+rVV10": {"highest_filled": -7.01, "lowest_empty": -5.02}, "HSE06-D3(BJ)": {"highest_filled": -7.38, "lowest_empty": -4.95}}, "dipole_e_Å": -1.21}, {"state": "the arriving gas", "is": "a molecule of HCl", "lengths_Å": {"Cl85–H86": 1.28}, "stiff_vibrations_per_cm": [2979], "bonded_neighbours_Å": {"Cl85": "H86 1.28", "H86": "Cl85 1.28"}, "hirshfeld_charges_e": {"Cl85": -0.11, "H86": 0.11}, "homo_lumo_gap_eV": {"r²SCAN+rVV10": 7.79, "HSE06-D3(BJ)": 8.3}}, {"state": "the path's start", "is": "a minimum", "energy_eV": -0.24, "lengths_Å": {"Si49–Cl85": 3.46, "Si56–H86": 3.69, "Cl85–H86": 1.28, "Si49–Si56": 2.35}, "stiff_vibrations_per_cm": [2929], "bonded_neighbours_Å": {"Si49": "F73 1.60, Si58 2.35, Si56 2.35, Si46 2.37", "Si56": "F80 1.61, Si53 2.34, Si49 2.35, Si38 2.36", "Cl85": "H86 1.28", "H86": "Cl85 1.28"}, "hirshfeld_charges_e": {"Si49": 0.17, "Si56": 0.17, "Cl85": -0.05, "H86": 0.11}, "gap_eV": {"r²SCAN+rVV10": 1.99, "HSE06-D3(BJ)": 2.43}, "dipole_e_Å": -1.16}, {"state": "the saddle", "is": "a saddle", "energy_eV": 1.59, "lengths_Å": {"Si49–Cl85": 2.42, "Si56–H86": 1.74, "Cl85–H86": 1.74, "Si49–Si56": 2.68}, "angles_deg": {"H86–Cl85–Si49": 43, "Si56–Si49–Cl85": 84, "Cl85–H86–Si56": 160, "Si49–Si56–H86": 37}, "imaginary_wavenumber_per_cm": 667, "stiff_vibrations_per_cm": [1652], "bonded_neighbours_Å": {"Si49": "F73 1.61, H86 1.66, Si58 2.34, Si46 2.46, Si56 2.68, Cl85 2.42", "Si56": "F80 1.61, H86 1.74, Si53 2.33, Si38 2.35, Si49 2.68", "Cl85": "Si49 2.42", "H86": "Si49 1.66, Si56 1.74"}, "hirshfeld_charges_e": {"Si49": 0.22, "Si56": 0.21, "Cl85": -0.09, "H86": -0.02}, "gap_eV": {"r²SCAN+rVV10": 1.92, "HSE06-D3(BJ)": 2.36}, "dipole_e_Å": -1.32}, {"state": "the path's end", "is": "a minimum", "energy_eV": 0.09, "lengths_Å": {"Si49–Cl85": 2.06, "Si56–H86": 1.51, "Cl85–H86": 2.67, "Si49–Si56": 3.16}, "stiff_vibrations_per_cm": [2044], "bonded_neighbours_Å": {"Si49": "F73 1.62, H86 1.88, Cl85 2.06, Si58 2.35, Si46 2.40", "Si56": "H86 1.51, F80 1.59, Si38 2.31, Si53 2.33", "Cl85": "Si49 2.06", "H86": "Si56 1.51, Si49 1.88"}, "hirshfeld_charges_e": {"Si49": 0.23, "Si56": 0.23, "Cl85": -0.03, "H86": -0.1}, "gap_eV": {"r²SCAN+rVV10": 2.01, "HSE06-D3(BJ)": 2.45}, "dipole_e_Å": -1.19, "other_bonds_since_the_reactants": "Si49–H86 formed"}]}, "structures": {"about": "Positions in Å of the reacting groups and the atoms that hold them, with the vacuum along +z. The minima and saddles are r²SCAN+rVV10's. The slab is periodic in its plane, so two bonded atoms may be printed a cell apart.", "the path's start": "Si38 3.85 6.78 12.95; Si46 5.76 2.76 12.96; Si49 5.77 4.10 14.92; Si53 1.92 4.08 14.89; Si56 3.84 5.44 14.89; Si58 7.70 5.44 14.89; F73 5.77 3.00 16.10; F80 3.76 6.49 16.10; Cl85 5.75 5.30 18.17; H86 5.75 6.54 17.85", "the saddle": "Si38 3.90 6.78 12.91; Si46 5.72 2.83 13.02; Si49 5.93 4.02 15.17; Si53 1.89 4.02 14.86; Si56 3.71 5.49 14.87; Si58 7.74 5.49 14.91; F73 5.99 2.56 15.82; F80 3.47 6.61 16.00; Cl85 5.81 4.76 17.47; H86 4.79 4.84 16.06", "the path's end": "Si38 3.75 6.91 12.85; Si46 5.79 2.68 13.05; Si49 6.23 3.72 15.17; Si53 1.98 4.07 14.83; Si56 3.73 5.61 14.76; Si58 7.78 5.47 14.94; F73 7.26 2.57 15.69; F80 3.79 6.52 16.06; Cl85 4.99 3.74 16.80; H86 5.11 5.06 14.48"}, "run_times": ["search for the step's paths with the learned potential PET-MAD and D3(BJ) (86 atoms): 1,384 s on 16 vCPUs (AMD EPYC).", "starts for a second search with the learned potential PET-MAD and D3(BJ) (86 atoms): 147 s on 8 vCPUs (AMD EPYC).", "searches for saddles and their ends with a learned potential, and not DFT (86 atoms): 32 s on one shared H100.", "single points on a second search's paths with the learned potential PET-MAD and D3(BJ) (86 atoms): 65 s on 4 vCPUs (AMD EPYC).", "search for the lowest product with the learned potential PET-MAD and D3(BJ) (86 atoms): 197 s on 16 vCPUs (AMD EPYC).", "first guesses at the step's saddles with the learned potential PET-MAD and D3(BJ) (86 atoms): 119 s on 16 vCPUs (Intel Xeon).", "relaxations with a learned potential, and not DFT (86 atoms): 46 s on one shared H100.", "checks of the proposed structures with the learned potential PET-MAD and D3(BJ) (86 atoms): 17 s on 8 vCPUs (AMD EPYC).", "single points of a molecule or a capped cluster in HSE06-D3(BJ), ωB97M-V, r²SCAN+rVV10, in a triple-zeta basis, in PySCF, 5 runs (2 to 22 atoms): 6 to 232 s each on 8 vCPUs (AMD EPYC, Intel Xeon).", "CCSD(T) of a molecule or a capped cluster in a triple-zeta basis, with MP2 in a quadruple-zeta one, in PySCF, 4 runs (20 to 22 atoms): 444 to 1,419 s each on 16 vCPUs (AMD EPYC).", "CCSD(T) of a molecule or a capped cluster in a triple-zeta basis, with MP2 in a quadruple-zeta one, in PySCF (2 atoms): 8 s on 8 vCPUs (AMD EPYC)."]}